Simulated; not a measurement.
{"formula": "TlAgRuF6", "space_group": "C2", "property": "band gap", "method": {"name": "HSE06, without phonons or spin–orbit coupling", "program": "dft", "known_error": "In our one test on a magnet of a 4d or 5d metal HSE06's gap was about 2 eV wider than the measured one, and in 44 magnetic insulators of 3d metals it missed by 0.7 eV on average."}, "notes": ["Whether the gap is direct is judged in the zone of the magnetic cell, which is twice as large as the crystal's primitive cell and folds its bands.", "Spin–orbit coupling, which is left out, may change this gap.", "The remaining notes are on the crystal's structure and ground state.", "The magnetic orders were compared without spin–orbit coupling, which is strong on Ru, and can change which is lowest.", "r²SCAN can choose the wrong magnetic order, or give one to a crystal that really has none."], "caution": "The crystal's structure or ground state is in some doubt; see the notes after the results.", "structure": {"cell": {"a": 6.349, "b": 9.665, "c": 5.32, "beta": 92.32}, "sites": [["Tl", "2a", 0, 0, 0], ["Ag", "2b", 0, 0.7053, 0.5], ["Ru", "2b", 0, 0.3403, 0.5], ["F", "4c", 0.1394, 0.4862, 0.6859], ["F", "4c", 0.1496, 0.199, 0.6885], ["F", "4c", 0.2328, 0.3327, 0.272]], "relaxed_in": "r²SCAN", "starting_structure": "a calculated one from the Alexandria database"}, "values": {"band_gap_eV": 2.45, "gap_type": "indirect", "least_direct_gap_eV": 2.48, "band_gap_with_spin_orbit_eV": null}, "ground_state": {"method": "r²SCAN", "program": "dft", "energy_above_hull_meV_per_atom": 29, "band_gap_eV": 0.68, "band_gap_with_spin_orbit_eV": 0.61, "magnetic_order": "antiferromagnetic"}, "notes_on_the_results": {"notes": ["HSE06 with spin–orbit coupling isn't set up here for magnets. The change that the coupling makes in r²SCAN would leave a gap of 2.38 eV, but what it does to this partly filled shell there needn't hold in HSE06.", "The remaining notes are on the crystal's structure and ground state.", "The crystal's relaxation began in space group P312 with 9 atoms in the primitive cell, and didn't keep that symmetry."]}, "run_times": {"this_property": ["HSE06 single point with band energies (18 atoms, 30 k-points, bands at 4 k-points, spin-polarised): 2.2 min on 16 vCPUs (Intel Xeon)."]}}